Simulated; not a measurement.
{"formula": "Pu2I2Cl3", "space_group": "C2/m", "property": "effective masses", "method": {"name": "r²SCAN+rVV10 without spin–orbit coupling or phonons, as the bare bands' conductivity masses, averaged over each edge's carriers at 300 K", "program": "The DFT code and BoltzTraP2 26.3.1"}, "notes": ["A carrier's mass is the harmonic mean over directions.", "The distance to the next band is the least at one k-point, among the states within 0.1 eV of the edge.", "A density-of-states mass is that of one band with both spins which would hold as many carriers.", "The moments are held in their order, which a real crystal may have lost at 300 K. Another order, even of nearly the same energy, can halve or double a heavy mass.", "Values are capped at 50 mₑ. A heavier mass is only rough, and the interpolation's noise can make it far too light.", "In reality an actinide's 5f bands are much changed by spin–orbit coupling and by correlation, which are left out, so the figures for any edge that is made of them are only a rough guide.", "Coordinates of k are in the reciprocal axes of the conventional cell.", "The remaining notes are on the crystal's structure and ground state.", "A partly filled 5f shell has several states in r²SCAN, and a calculation can end in one that is up to 0.1 eV per atom above the lowest, with another gap and another ranking of the magnetic orders. In our tests, r²SCAN put plutonium's dihalides, Pu₂Cl₅ and Pu₂Br₅ 50 to 150 meV per atom below mixtures of the metal and the trihalide. That is doubtful, since a study of the phase diagram of Pu and PuCl₃ found no lower chloride (Los Alamos report LADC-5728).", "r²SCAN puts the filled 5f levels of plutonium too high and the empty ones too low, so the real gap may be much wider than r²SCAN's, as it was by 1.5 to 2 eV in our tests of three dioxides.", "r²SCAN+rVV10 can choose the wrong magnetic order, or give one to a crystal that really has none."], "caution": "Some of these results are doubtful; see the notes after them.", "structure": {"cell": {"a": 11.686, "b": 4.434, "c": 8.211, "beta": 113.2}, "sites": [["Pu", "4i", 0.3469, 0, 0.7771], ["I", "4i", 0.3566, 0, 0.1993], ["Cl", "2a", 0, 0, 0], ["Cl", "4i", 0.1367, 0, 0.437]], "relaxed_in": "r²SCAN+rVV10", "starting_structure": "a calculated one from the Alexandria database"}, "values": {"electron_mass_mₑ": 21, "electron_masses_by_direction_mₑ": {"along b": 16, "at 2° from the normal to the ab plane": 17, "at 2° from a": 47}, "electron_density_of_states_mass_mₑ": 10, "effective_density_of_conduction_states_at_300_K_per_cm3": 8.4e+20, "conduction_bottom_at": "zone-boundary point k = (0.5, 0.5, 0)", "distance_to_the_next_conduction_band_of_its_spin_eV": 0.18, "distance_to_the_conduction_bottom_of_the_other_spin_eV": 1.37, "hole_mass_mₑ": 17, "hole_masses_by_direction_mₑ": {"along b": 8.4, "at 9° from the normal to the bc plane": 27, "at 9° from c": "over 50"}, "hole_density_of_states_mass_mₑ": 15, "effective_density_of_valence_states_at_300_K_per_cm3": 1.4e+21, "valence_top_at": "zone-boundary point k = (0.5, 0.5, 0)", "distance_to_the_next_valence_band_of_its_spin_eV": 0.0, "distance_to_the_valence_top_of_the_other_spin_eV": 2.06}, "ground_state": {"method": "r²SCAN+rVV10", "program": "dft", "energy_above_hull_meV_per_atom": 0, "magnetic_order": "ferromagnetic"}, "notes_on_the_results": {"notes": ["Holes, whose edge lies at the zone-boundary point k = (0.5, 0.5, 0): 8.45 mₑ along b, 27.1 at 9° from the normal to the bc plane and 51 at 9° from c, with a harmonic mean of 17.1. Their density-of-states mass, that of one band with both spins which would hold as many carriers as all their valleys do, is 14.7 mₑ. At the edge's own wavevector, the next band of its spin lies 0.09 eV lower. Among the states within 0.1 eV of the edge, that vertical distance falls to zero. The other spin's edge lies about 2.06 eV lower.", "The gap of these bands, 0.29 eV, is well under HSE06's, 0.69, so their edges may be other states than the real ones, or have other shapes.", "The remaining notes are on the crystal's structure and ground state.", "The ground state's moments on plutonium are the spins alone, without the orbital moments that spin–orbit coupling brings. The real moments on plutonium, and their order, may be quite different, or they may vanish."], "on_the_method": {"known_error": "We have no test on magnets or on bands as narrow as its electrons' and holes', whose masses depend strongly on the functional, and whose real carriers often hop as small polarons."}}, "run_times": {"this_property": ["r²SCAN+rVV10 single point with band energies, 6 runs (7 atoms, 240 k-points, spin-polarised): from 51 s (bands at 1 k-point) to 2.4 min (bands at 320 k-points) on 16 vCPUs (Intel Xeon), summing to 7.8 min.", "BoltzTraP2, band interpolation and Boltzmann transport (7 atoms, 8 bands, 358 irreducible k-points): 9 s on 4 vCPUs (AMD EPYC).", "Together these used 2.1 vCPU-hours."]}}